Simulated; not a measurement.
{"formula": "TaNbW14", "space_group": "Cmmm", "property": "optical response and colour of a metal", "method": {"name": "r²SCAN", "program": "dft", "known_error": "In our tests on 21 metals, its reflectance near 633 nm missed the measured one by 4 percentage points in the median, but by 19 to 28 in copper, TiN and AuAl₂, and in an earlier test by 38 in VN."}, "notes": ["The spectrum is that of independent particles, without local fields or spin–orbit coupling. The free electrons' damping isn't calculated, but taken as 0.1 eV. The transitions between bands are smeared by 0.1 eV, and their lifetimes, which would smooth peaks and dips, are left out.", "A reflectance is a flat surface's at normal incidence, and the colour is that of its mirror reflection in daylight. They and ε are means over polarisations. The film is free-standing and has that mean ε, and the sunlight is AM1.5G. The sphere is far smaller than the wavelength, and a value for a range is a mean over photon energy.", "The lowest plasmon is taken as the first energy at which ε₁ rises through zero with an ε₂ under 2, or under 5 if that zero is sharp."], "structure": {"cell": {"a": 6.362, "b": 9.002, "c": 9.006}, "sites": [["Ta", "2a", 0, 0, 0], ["Nb", "2b", 0.5, 0, 0], ["W", "2c", 0.5, 0, 0.5], ["W", "2d", 0, 0, 0.5], ["W", "4e", 0.25, 0.25, 0], ["W", "4f", 0.25, 0.25, 0.5], ["W", "8n", 0, 0.2496, 0.2514], ["W", "8o", 0.2502, 0, 0.2542]], "relaxed_in": "r²SCAN", "starting_structure": "a calculated one from the Alexandria database"}, "values": {"unscreened_plasma_energy_of_free_electrons_eV": 6.79, "least_unscreened_plasma_energy_over_polarisations_eV": 6.72, "polarisation_of_plasmon_and_onset": "none, as they are those of the mean ε", "lowest_plasmon_eV": null, "interband_onset_eV": null, "reflectance_percent": {"450 nm": 52, "550 nm": 54, "633 nm": 58, "650 nm": 59}, "permittivity_at_633_nm": {"ε1": -0.9, "ε2": 25}, "interband_ε2": {"0.5 eV": 29, "0.75 eV": 23, "1 eV": 27, "1.25 eV": 31, "1.5 eV": 30, "2 eV": 24, "3 eV": 20, "5 eV": 21}, "plasmonic_quality_−ε1/ε2_at_633_nm": 0.04, "colour_CIELAB": {"L*": 79, "a*": 1, "b*": 3, "C*": 3}, "sunlight_absorbed_by_an_opaque_piece_percent": 38, "daylight_through_a_10_nm_film_percent": 19, "width_of_hyperbolic_range_eV": 0.0, "absorption_of_a_small_sphere_in_water_um2_per_um3": {"400 to 700 nm": 11, "700 to 1350 nm": 4.5}, "mean_interband_ε2_from_800_to_2500_nm": 28}, "ground_state": {"method": "r²SCAN", "program": "dft", "energy_above_hull_meV_per_atom": 3, "magnetic_order": "none"}, "notes_on_the_results": {"notes": ["The free electrons' plasma energy is 6.79 eV (6.9 along a, 6.8 along b and 6.7 along c). The mean ε₁ first rises through zero at 2.06 eV, but with an ε₂ of 24 that is too damped to count as a plasmon. The mean ε has no plasmon up to 24 eV.", "Up to 8 eV, the mean ε₂ of the transitions between bands has local peaks of 32 at 1.3 eV and 25 at 5.4 eV. It is already over 1 at 0.3 eV, the lowest energy that is looked at, so no onset is given.", "The absorption of a small sphere of it in water has no strong, clear peak between 0.5 and 5 eV. The sphere's plasmon needs ε₁ near −3.5 and a small ε₂.", "From 2.00 eV to 2.09 eV, ε₁ is negative for one polarisation and positive for another. But to count as hyperbolic it has to be larger in size than ε₂ in both, and no such range is 0.05 eV wide. Within that stretch it comes nearest at 2.06 eV, where ε is 0.32 + 25i along a, −0.35 + 23i along b and 0.09 + 23i along c."]}, "run_times": {"this_property": ["r²SCAN single point with independent-particle optics (16 atoms, 256 k-points, 273 bands, k·p interpolation between the k-points): 2.0 min on 16 vCPUs (AMD EPYC)."]}}